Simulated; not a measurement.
{"formula": "AgBiF4", "space_group": "I4_1/amd", "property": "orbital make-up of the electronic states", "method": {"name": "r²SCAN, with Löwdin's projections of the states", "program": "our DFT code", "known_error": "In our tests on 61 crystals, our DFT code and VASP agreed within 0.05 eV on a centre and 1 point on a share nine times in ten, but another choice of orbitals often changes a share by 10 to 60% of itself, and typically moves a centre by 0.1 eV, or by 0.3 for an early metal's d and 0.7 for a metal's p."}, "notes": ["Our DFT code projects the states on free atoms' orbitals, made orthogonal by Löwdin's method, and our own script averages over energy, so counts and shares are approximate.", "A shell's centre is the mean energy of the middle 80% of its filled states, over all its element's atoms, and its marks are the means around their 10% and 90% points. Its count includes its share of the bonds, so a formally empty shell has one too.", "What a shell has below the lowest energy that is counted, as in the 2s bands of N, O and F, is left out, so its count can be short.", "Energies are from the valence-band top, and states are counted down to −12 eV, or −17 for Bi 6s. A shell may have gaps between its marks, so its centre is a mean and needn't be a level. Weight in a distant band can pull a mark far out, and the centre too.", "The shares of the highest filled and the lowest empty state are means over any states that are degenerate with them. Those within 0.3 eV can differ, since a flatter band nearby can outweigh that state.", "The rest of the states lies in shells that aren't named, such as most elements' outer s, or in no orbital, as between the atoms. Most metals' empty p shells aren't projected on, so their neighbours' counts and shares take in part of that weight.", "These states are calculated without spin–orbit coupling, which would split Bi 6p.", "The remaining notes are on the crystal's structure and ground state.", "r²SCAN puts Cu's and Ag's filled d levels too high, so such a compound's gap is typically 1 to 2 eV too narrow, and can close.", "With spin–orbit coupling a gap in r²SCAN is usually too narrow, so it needn't be nearer the real one than the gap without."], "structure": {"origin_choice": 2, "cell": {"a": 5.708, "c": 11.148}, "sites": [["Ag", "4a", 0, 0.75, 0.125], ["Bi", "4b", 0, 0.25, 0.375], ["F", "16f", 0.2728, 0, 0]], "relaxed_in": "r²SCAN", "starting_structure": "a calculated one from the Open Quantum Materials Database"}, "values": {"filled_shells": {"Ag 4d": {"electrons_per_atom": 10.0, "centre_eV": -0.51, "lower_mark_eV": -2.0, "upper_mark_eV": -0.1}, "Bi 6s": {"electrons_per_atom": 1.9, "centre_eV": -8.54, "lower_mark_eV": -10.5, "upper_mark_eV": -1.8}, "Bi 6p": {"electrons_per_atom": 1.0, "centre_eV": -5.31, "lower_mark_eV": -5.8, "upper_mark_eV": -3.6}, "F 2p": {"electrons_per_atom": 5.6, "centre_eV": -4.05, "lower_mark_eV": -5.5, "upper_mark_eV": -2.4}}, "shares_within_0.3_eV_of_the_valence_band_top_percent": {"Ag 4d": 85, "F 2p": 14, "the rest": 1}, "shares_within_0.3_eV_of_the_conduction_band_bottom_percent": {"Bi 6p": 53, "F 2p": 12, "Bi 6s": 1, "Ag 4d": 1, "the rest": 33}, "shares_of_the_highest_filled_state_percent": {"Ag 4d": 83, "F 2p": 17}, "shares_of_the_lowest_empty_state_percent": {"Bi 6p": 56, "F 2p": 11, "Ag 4d": 1, "the rest": 32}}, "ground_state": {"method": "r²SCAN", "program": "our DFT code", "energy_above_hull_meV_per_atom": 17, "magnetic_order": "none"}, "run_times": {"this_property": ["Our DFT code, r²SCAN single point with density of states (12 atoms, 5×5×5 k-mesh, 11×11×11 k-mesh for the density of states): 12 s on 16 vCPUs (AMD EPYC)."]}}